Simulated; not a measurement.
{"formula": "Al0.254Rh0.746", "space_group": "Fm-3m", "property": "random alloy", "of": {"alloy": "Al1-xRhx", "x": 0.746}, "method": {"name": "r²SCAN on a special quasirandom cell of 63 atoms, at 0 K and without the entropy of mixing", "program": "The DFT code, and icet 4.0 for the arrangement", "known_error": "In our tests on six alloys of two metals, the mixing energy missed the measured or fitted one by 17 meV per atom on average, and by 48 in Cu–Au."}, "notes": ["Neither end member was found to have moments, and the cell was calculated without spin.", "The distances are means over each shared site's 12 nearest atoms.", "The formation energy is relative to fcc Rh and fcc Al.", "Our list of phases has no other structure of this formula, so none was compared."], "values": {"mixing_energy_meV_per_atom": -451.2, "interaction_parameter_eV_per_shared_site": -2.381, "formation_energy_eV_per_atom": -0.451, "density_g_per_cm3": 10.11, "volume_Å3_per_atom": 13.73, "volume_above_vegards_law_percent": -3.6, "mean_nearest_neighbour_distances_Å": {"Al–Al": 2.85, "Al–Rh": 2.64, "Rh–Rh": 2.71}}, "structure": {"cell": {"a": 3.802}, "sites": [[{"Al": 0.254, "Rh": 0.746}, "4a", 0, 0, 0]], "relaxed_in": "r²SCAN", "starting_structure": "one between the relaxed Al and Rh, both begun in the structure of Al, which is a measured one from the Crystallography Open Database"}, "ground_state": {"method": "r²SCAN", "program": "dft", "energy_above_hull_meV_per_atom": 142}, "notes_on_the_results": {"notes": ["Among measured and predicted phases the hull is of RhAl (Pm-3m) and Rh in its lowest form, and lies 593 meV per atom below the end members in this structure, from which the mixing energy is taken.", "The mixing energy takes the end members on the cell's own k-points, and would be −451.1 meV per atom with them on their usual meshes. In our tests on small cells of metals, the k-points left errors of up to 4 meV per atom in the mixing energy.", "The structure is the supercell's average, in Al's symmetry, and the atoms lie up to 0.44 Å from its sites. A learned potential took the relaxation's first steps, and DFT finished it."]}, "run_times": {"this_property": ["r²SCAN single point, 9 runs: from 1 s (1 atom, 8×8×8 k-mesh, spin-polarised) to 30 s (1 atom, 7,560 k-points) on 4 vCPUs, summing to 76 s.", "r²SCAN single point (63 atoms, 120 k-points): 21 min on 16 vCPUs (Intel Xeon).", "r²SCAN relaxation, 7 runs (1 atom): from 3 s (18×18×18 k-mesh, 3 steps) to 22 s (11×11×11 k-mesh, spin-polarised, 8 steps) on 4 vCPUs, summing to 60 s.", "r²SCAN relaxation (63 atoms, 60 k-points, 7 steps): 42 min on 16 vCPUs (AMD EPYC).", "r²SCAN single point with band energies, 2 runs (1 atom): 1 s (14×14×14 k-mesh, bands at 376 k-points) and 3 s (15×15×15 k-mesh, bands at 413 k-points) on 4 vCPUs.", "The learned potential PET-MAD, first guess at the structure, which DFT may not use (1 atom): 12 s on 4 vCPUs (AMD EPYC).", "The learned potential PET-MAD, relaxations of the shaken end members, with the choice of their supercell (63 atoms): 54 s on 4 vCPUs (AMD EPYC).", "icet and the learned potential PET-MAD, search for a special quasirandom structure, and its relaxation to start DFT from (63 atoms): 50 s on 4 vCPUs (AMD EPYC).", "Together these used 17 vCPU-hours.", "Its runs, timed or not, include those on its pure end members."]}}